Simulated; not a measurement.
{"formula": "Ba5MgGa2", "space_group": "I4/mcm", "property": "relaxed structure and formation energy", "method": {"name": "r²SCAN", "program": "dft", "known_error": "On alloys and other crystals with few anions or none in our tests, it missed measured formation enthalpies by 0.05 eV per atom and volumes by 1.5% on average. Its competing phases and elements may have used any of our builds. Put on one zero, their energies agreed within 0.13 meV per atom in nine of ten, but about one magnetic run in fifty ended in another state."}, "notes": ["A learned potential took the relaxation's first steps, and DFT finished it. No distortion of lower symmetry was looked for, except any that an order of spins or orbitals brings, so the crystal may be unstable against one.", "The hull is built from a list of measured and predicted phases of these elements, in the same method. Most of those were relaxed by a learned potential and then loosely by DFT, which in a few left the potential's cell as it was.", "The states at the Fermi level are averaged over about 0.1 eV.", "A label such as Ba1 counts that element's sites, in the structure's order.", "The formation energy is relative to bcc Ba, hcp Mg and α-Ga.", "Our list of phases has no other structure of this formula, so none was compared."], "caution": "Some of these results are doubtful; see the notes after them.", "values": {"formation_energy_eV_per_atom": -0.254, "energy_above_hull_meV_per_atom": 20, "cohesive_energy_eV_per_atom": 2.45, "band_gap_eV": 0.0, "states_at_fermi_level_per_eV_per_atom": 0.74, "unenhanced_sommerfeld_coefficient_mJ_per_K2_per_mol_of_atoms": 1.74, "density_g_per_cm3": 3.97, "volume_Å3_per_atom": 44.49, "magnetic_order": "ferromagnetic", "kind_of_order_is_decided_in_this_method": false, "net_moment_μB_per_formula_unit": 0.84, "dimensions_of_bonding": 3, "is_polar": false, "nearest_neighbours_Å": {"Ga–Ga": 2.54, "Ba–Ga": 3.53, "Ba–Mg": 3.87}, "neighbours": {"Ba1": "4 Ga at 3.66 Å and 8 Ba at 4.08 Å", "Ba2": "3 Ga (2 at 3.53 and 1 at 3.71 Å), 2 Mg at 3.87 Å and 8 Ba at 4.08 to 4.63 Å", "Mg": "8 Ba at 3.87 Å", "Ga": "1 Ga at 2.54 Å and 8 Ba (4 at 3.53, 2 at 3.66 and 2 at 3.71 Å)"}, "lowest_mixture_of_other_formulas": [{"formula": "Ba2MgGa", "space_group": "Cmcm", "share_of_atoms": 0.5, "formation_energy_eV_per_atom": -0.299, "structure_is_from": "Alexandria"}, {"formula": "Ba8Ga7", "space_group": "P2_13", "share_of_atoms": 0.268, "formation_energy_eV_per_atom": -0.468, "structure_is_from": "the Materials Project"}, {"formula": "Ba", "share_of_atoms": 0.232}], "energy_above_that_mixture_meV_per_atom": 20}, "structure": {"cell": {"a": 8.886, "c": 18.028}, "sites": [["Ba", "4c", 0, 0, 0], ["Ba", "16l", 0.1766, 0.6766, 0.1351], ["Mg", "4a", 0, 0, 0.25], ["Ga", "8h", 0.3991, 0.8991, 0]], "relaxed_in": "r²SCAN", "before_relaxation": {"source": "a calculated one from the Alexandria database", "space_group": "I4/mcm", "cell": {"a": 8.837, "c": 18.14}, "sites": [["Ba", "4c", 0, 0, 0], ["Ba", "16l", 0.1715, 0.6715, 0.1376], ["Mg", "4a", 0, 0, 0.25], ["Ga", "8h", 0.395, 0.895, 0]]}}, "notes_on_the_results": {"notes": ["The relaxed crystal is itself among the listed phases, one from Alexandria.", "The magnetic order is undecided, since the runs disagree on how the lowest states rank. DFT often gives a metal weak moments that the real one lacks, so this one's may not be real.", "In its magnetic order, a distortion strains the crystal by up to 0.3% and shifts atoms by up to 0.03 Å, which is averaged out in the structure that is given."]}, "run_times": {"relaxation_and_ground_state": ["The learned potential PET-MAD, first guess at the structure, which DFT may not use (16 atoms): 18 s on 4 vCPUs (AMD EPYC).", "r²SCAN single point, 2 runs (16 atoms): 14 s (75 k-points, light settings) and 31 s (16 k-points, spin-polarised) on 4 vCPUs (AMD EPYC).", "r²SCAN single point, 9 runs (spin-polarised, light settings): from 14 s (16 atoms, 64 k-points) to 1.8 min (32 atoms, 32 k-points) on 16 vCPUs (AMD EPYC), summing to 5.6 min.", "r²SCAN relaxation, 8 runs (spin-polarised): from 29 s (16 atoms, 147 k-points, 2 steps) to 13 min (32 atoms, 64 k-points, 5 steps) on 16 vCPUs (AMD EPYC), summing to 31 min.", "r²SCAN single point with band energies (32 atoms, 64 k-points, bands at 133 k-points, spin-polarised): 11 min on 16 vCPUs (AMD EPYC).", "Together these used 13 vCPU-hours."]}}